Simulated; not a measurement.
{"material": "amorphous Al₅₀Ge₅₀ oxide", "nominal_atomic_percent": {"Al": 18.18, "Ge": 18.18, "O": 63.64}, "how_its_cells_were_made": "The learned potential PET-MAD-S 1.6 cooled 6 melts of about 99 atoms (starting temperature 3200 to 3900 K) at 71 to 87 K/ps, with its pressure corrected to DFT's, to 45% of their starting temperature, and then to 300 K in a few ps. VASP, in r²SCAN+rVV10 without spin, then relaxed each glass's atoms and volume at 0 K. Springs kept the hot anions from pairing. So fast a quench leaves more disorder than a real glass has, and the composition may really crystallise or unmix.", "cells": 6, "density": {"method": "The volume that VASP's r²SCAN+rVV10 gave after the learned potential's quench.", "known_error": "It was 4% from the measured density (root mean square) in 45 oxide glasses and dense films.", "g_per_cm3": 3.84}, "thermal_conductivity": {"method": "Calculated by the harmonic theory of Allen and Feldman, in r²SCAN+rVV10 without spin, by our plane-wave PAW DFT code. That relaxed each cell's atoms again at its volume, to 0.003 eV/Å, and found its force constants by perturbation theory, at 500 eV and Γ. They were interpolated to 4×4×4 wavevectors, with the long-ranged forces of the Born charges. A mode's diffusivity sums its couplings to the others by the heat flux, and we gave that sum's delta function a Gaussian's standard deviation of 1.3 to 1.4 meV, which is four spacings of the lower half of the modes. The modes have Bose–Einstein statistics, and the structure is frozen at every temperature. Anharmonicity, the long free paths of sound waves, any electrons' heat and a film's interfaces are left out.", "known_error": "It usually reads low, and it failed its check on films. For about 55 bulk oxide glasses at room temperature, it gave a median 0.8 of the measured value, and 0.65 to 1.1 for eight in ten. About a quarter of those were measured as diffusivities, which we multiplied by our own heat capacities. For 19 oxide and nitride films the median was 0.8 too, but that range was 0.5 to 1.6, and it predicted the changes between one laboratory's films no better than assuming none. In–Zn and In–Ga–Zn oxides read 0.45 to 0.75, and no oxide of Hf or Zr could be checked. Other temperatures are nearly unchecked, and the cold values can be much lower still, as Si₃N₄'s was at 100 K.", "numerical_tests": "In tests on three to fourteen oxide cells each, other k-points, a higher cutoff or HSE06 moved the value at 300 K by under 2%. Twice the atoms moved Al₂O₃'s by 2%, and SiO₂'s by −1 ± 8%. VASP's force constants, with our own sum, agreed within 3% in two cells.", "at_300_k_w_per_m_k": 0.892, "its_standard_error_over_the_cells": 0.04, "by_cell_at_300_k_w_per_m_k": {"1": 0.78, "2": 0.836, "3": 0.848, "4": 1.0, "5": 0.913, "6": 0.971}, "thermal_diffusivity_at_300_k_mm2_per_s": 0.39, "by_temperature_w_per_m_k": {"100 K": 0.431, "150 K": 0.609, "200 K": 0.735, "250 K": 0.826, "300 K": 0.892, "400 K": 0.978, "500 K": 1.03, "600 K": 1.06}}, "minimum_thermal_conductivity": {"method": "Cahill and Pohl's formula, for comparison, with the speeds of sound from Voigt's averages of VASP's r²SCAN+rVV10 elastic constants. For those a learned potential proposed how the ions follow a strain.", "known_error": "For about 75 oxides and nitrides, the value at 300 K was a median 1.0 times the measured one, and 0.7 to 1.6 for eight in ten. Such cells' Young's moduli average about a fifth under the measured ones, so the speeds are probably a tenth low.", "longitudinal_and_transverse_speeds_km_per_s": [5.53, 3.14], "at_300_k_w_per_m_k": 1.1, "at_high_temperature_w_per_m_k": 1.2}, "thermodynamics": {"method": "Our harmonic sums over the same r²SCAN+rVV10 modes of our DFT code, at constant volume.", "known_error": "They weren't checked against measurements. They leave out anharmonicity, expansion, the glass transition and the configurational entropy.", "heat_capacity_j_per_g_k": {"100 K": 0.215, "150 K": 0.34, "200 K": 0.444, "250 K": 0.529, "300 K": 0.595, "400 K": 0.688, "500 K": 0.745, "600 K": 0.781}, "vibrational_entropy_at_300_k_j_per_k_and_mole_of_atoms": 16.0, "zero_point_energy_mev_per_atom": 84.5}, "vibrations": {"method": "Our sums over the same harmonic r²SCAN+rVV10 modes and Allen–Feldman diffusivities of our DFT code, with the cells pooled. A participation ratio is 1 where all atoms share a mode's energy equally.", "known_error": "They weren't checked against measurements. In four cells of various glasses, VASP's wavenumbers agreed within about 5 cm⁻¹ (root mean square). So small a cell describes the lowest band poorly, and overstates a localised mode's participation ratio.", "columns": ["per cent of the modes", "their mean diffusivity in mm²/s", "per cent of the conductivity at 300 K", "their mean participation ratio at Γ", "per cent of the infrared intensity at Γ, by the Born charges of every cell"], "by_wavenumber_per_cm": {"0 to 100": [5.6, 0.754, 15.9, 0.34, 0.5], "100 to 200": [14.3, 0.516, 26.7, 0.4, 2.4], "200 to 300": [16.2, 0.431, 23.6, 0.45, 7.4], "300 to 400": [13.4, 0.341, 13.9, 0.43, 9.6], "400 to 500": [9.4, 0.272, 6.7, 0.35, 10.0], "500 to 600": [10.9, 0.237, 5.7, 0.32, 14.2], "600 to 700": [8.9, 0.202, 3.3, 0.25, 16.7], "700 to 800": [6.5, 0.19, 1.8, 0.18, 16.4], "800 to 900": [7.6, 0.176, 1.5, 0.16, 12.2], "900 to 1000": [5.9, 0.155, 0.8, 0.1, 8.7], "1000 to 1100": [1.3, 0.102, 0.1, 0.04, 1.9]}}, "dielectric_response": {"method": "Perturbation theory in r²SCAN+rVV10 by our DFT code, on a shifted 2×2×2 mesh, with the ions' part from the harmonic modes at Γ. One soft mode can dominate that part in a cell, so these are medians over every cell.", "known_error": "These weren't themselves checked against measurements. In 356 oxide cells both constants were a median 2% above those of a method in VASP, whose static constant erred by about 25% against measured oxides. That one was 1.6 to 1.8 times too high for five of nine films with much La or Zr, and only 0.4 to 0.6 of the four highest measured constants, those of Nb₂O₅, SrTa₂O₆, LaLuO₃ and a bismuth borate.", "electronic_dielectric_constant": 2.93, "static_dielectric_constant": 8.01, "mean_born_charges_e": {"Al": 2.86, "Ge": 3.37, "O": -1.78}}, "run_times": ["r²SCAN+rVV10 relaxation, perturbation theory with a field and Allen–Feldman sums in our DFT code, 6 runs (99 atoms): 384 to 497 s each on 16 vCPUs (AMD EPYC)."]}